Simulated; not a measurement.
{"formula": "Cd(O2)Cl2", "space_group": "C2/m", "property": "Bader charges", "method": {"name": "r²SCAN+rVV10, with Bader's analysis of the density", "program": "our DFT code", "known_error": "In our tests on over 100 crystals, our DFT code's and VASP's mean charges of an element differed by 0.01 e in the median, and by about 0.3 e at most, in perchlorates, where our DFT code's match a calculation with all the electrons."}, "notes": ["A Bader charge is not an oxidation state: in a salt it's usually smaller, and in an alloy it also counts how the atoms share the space.", "Our own script averages the atoms' charges, and gives any maximum of the density on a bond between two like atoms of a non-metal or metalloid to those atoms.", "The remaining notes are on the crystal's structure and ground state.", "Where the moments lie on non-metals, the gap in r²SCAN+rVV10 can be far narrower than a hybrid functional's.", "r²SCAN+rVV10 can choose the wrong magnetic order, or give one to a crystal that really has none."], "values": {"mean_charges_e": {"Cd": 1.21, "Cl": -0.6, "O": -0.01}, "mean_basin_volumes_Å3": {"Cd": 15.7, "Cl": 28.9, "O": 16.5}}, "structure": {"cell": {"a": 6.645, "b": 3.824, "c": 8.503, "beta": 97.4}, "sites": [["Cd", "2a", 0, 0, 0], ["Cl", "4i", 0.3612, 0, 0.1705], ["O", "4i", 0.0801, 0, 0.4737]], "relaxed_in": "r²SCAN+rVV10", "starting_structure": "a calculated one from the Alexandria database"}, "ground_state": {"method": "r²SCAN+rVV10", "program": "our DFT code", "energy_above_hull_meV_per_atom": 6, "magnetic_order": "antiferromagnetic"}, "run_times": {"this_property": ["Our DFT code, r²SCAN+rVV10 single point with Bader charges (10 atoms, 200 k-points, spin-polarised): 18 s on 16 vCPUs (Intel Xeon)."]}}